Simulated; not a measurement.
{"formula": "CuBr", "space_group": "F-43m", "property": "the optical frequencies, with the atoms that move in each", "method": {"name": "lattice dynamics at Γ, starting from the crystal as relaxed in r²SCANh", "program": "our DFT code", "run_in": "r²SCANh", "as_run": ["Our DFT code calculated the vibrations at Γ by perturbation theory in r²SCANh, for the relaxed crystal."], "in_general": "The harmonic frequencies at the zone centre of the primitive cell are calculated in the ground state's own method and magnetic order, for a metal or an insulator. They leave out the longitudinal shift, anharmonicity and the rest of the zone, so they can't show that a crystal is stable. Against 15 or more crystals' measurements, r²SCAN's and HSE06's highest frequency was typically 2 or 3% off, more if soft. Our DFT code gives the force constants, or VASP the forces on displaced atoms, from which our own scripts take them. The scripts impose the crystal's symmetry and the acoustic sum rule, and find the modes."}, "notes": ["Our DFT code calculated the vibrations at Γ by perturbation theory in r²SCANh, for the relaxed crystal."], "values": {"lowest_optical_vibration_at_Γ_in_cm⁻¹": 133, "highest_vibration_at_Γ_without_the_longitudinal_shift_in_cm⁻¹": 133}, "structure": {"cell": {"a": 5.67}, "sites": [["Cu", "4a", 0, 0, 0], ["Br", "4c", 0.25, 0.25, 0.25]], "relaxed_in": "r²SCANh", "starting_structure": "a measured one from the Crystallography Open Database"}, "notes_on_the_results": {"notes": ["Optical vibrations at Γ in cm⁻¹: 133 (×3). Its kinetic energy is 56% Cu and 44% Br. In a polar crystal these are the transverse frequencies.", "Each element's frequency in cm⁻¹, if one of its atoms moved in every primitive cell, all in step, with the other atoms held, as a root mean square over sites and directions: Cu 99 and Br 88. The root mean square of all the frequencies at Γ, with the three acoustic ones as zero, is 94 cm⁻¹."]}, "run_times": {"this_calculation": ["Our DFT code, r²SCANh DFPT Γ-point phonons with their ground state (2 atoms, 8×8×8 k-mesh): 64 s on 16 vCPUs (Intel Xeon)."]}}